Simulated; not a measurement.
{"title": "Selective deposition: the packing of a layer of nPrCOOH [butanoic acid] on bare W(110)", "series": [{"series": "Selective deposition: a layer of nPrCOOH [butanoic acid] on each surface", "what_changes": "the surface"}, {"series": "Selective deposition: a layer of each inhibitor on bare W(110)", "what_changes": "the inhibitor"}], "layer": "a layer of C₄H₇O and O from nPrCOOH, held by C–W and O–W bonds", "equation": "nPrCOOH → C₄H₇O* + O* + ½ H₂", "notation": "A star marks what is bound to the surface. The bonds to the face that are named or listed are only those of each molecule's largest fragment.", "method": {"slab": "The slab was cut from the bulk crystal, with 4 atomic layers. The lowest 2 are held at the bulk's places. Its pattern was then repeated in a wider cell. For this record DFT relaxed all but the 42 held atoms of the slab's 84 (W₈₄), in a periodic cell of 12.94 by 12.94 Å at 118° (1.48 nm²) that is 27.5 Å high.", "dft": "Plane-wave PAW DFT, with a cutoff of 540 eV (around which the plane waves fade out), a 2×2 mesh of k-points shifted from Γ by 0.5 and 0.5 of a step, Gaussian smearing of 0.2 eV and a dipole correction. Each gas is one molecule in a box, at the same cutoff. Structures were converged on r²SCAN+rVV10's own forces, nearly always to 0.04 eV/Å, and to 0.1 unless a doubt says otherwise, by our optimiser, in which a learned potential only chooses the next point. Each energy is then a single point with a search for lower electronic states, magnetic ones included. The values in optB88-vdW, rev-vdW-DF2 and RPBE are such single points on r²SCAN+rVV10's structures, and not those methods' own minima or saddles. RPBE has no dispersion term, so can put a state that dispersion binds, as it does a large adsorbed molecule, far too high.", "form": "Its form is the product of a first reaction on the clean face: scission of its O–H bond, in whose relaxed product other bonds changed too (C–O parted). Our rule on r²SCAN+rVV10's rates picked it as the likeliest to last, of the forms that were calculated. The hydrogen that it leaves on the face is taken to go as H₂, with no barrier calculated. The fragment may well go on to lose more, which this layer leaves out.", "search": "Molecules were added one at a time, from 693 starts in all, which the potential PET-MAD (PET-MAD-S 1.6, learned from r²SCAN without spin), with D3(BJ) added, relaxed and ranked. The molecules could change their sites, and evenly spaced starts were tried too. The best were also annealed from 450 K with a second learned potential. At each listed coverage DFT took a few steps from the best few of each search, and relaxed the lowest. A lower packing may exist.", "lower_forms": "In r²SCAN+rVV10, the search for a precursor's reactions on this layer found the layer with a hole 0.15 eV lower. DFT relaxed each such form, in which molecules or protons have moved. The energies below are the lowest forms', but the structures, their other properties and the run times are the first search's. RPBE wasn't run on all those forms, so some energies lack it."}, "known_errors": ["This method's transition states missed our check against measurements: r²SCAN+rVV10 put 18 of 19, mostly of small molecules on silicon and metals, lower against the gas than experiments do, and was off by 0.38 eV on average (76% of their mean size, or 3.7 decades in a rate at 250 °C), and rev-vdW-DF2 by 0.30 eV (59%). A second check judged r²SCAN+rVV10's mean errors by pass marks that we fixed beforehand. Its measurements are mostly of small molecules, and its desorptions mostly of weakly bound ones, near 200 K. The 55 free-energy barriers to desorption from metals were 22% off, mostly too high, which passes, but is no better than guessing one value for all (rev-vdW-DF2 was 30% off, mostly too low, and misses). Without Au and Ag r²SCAN+rVV10's error is 32%, which would miss. The 31 on bare oxides and graphite were 18% off, which passes (rev-vdW-DF2 was 29% off, and misses). The 20 prefactors of desorption were 1.5 decades off, mostly too high, which only just passes, but is no better than guessing one value for all. The 16 free-energy barriers to a first reaction on metals were 26% off, mostly too low, which misses (rev-vdW-DF2 was 26% off, mostly too low, and misses). The 14 free-energy barriers to a layer's decomposition on metals were 51% off, mostly too high, which misses, and is no better than guessing one value for all (rev-vdW-DF2 was 50% off, and misses). The worst was four times too high, in a perfect layer that left its fragments no free site, and 3 more layers gave no value. The 10 chances that a precursor reacts at a collision were 4.2 decades off, too high in 8, which misses, and is no better than guessing one value for all (rev-vdW-DF2 was 4.0 decades off, too high in 8, and misses). About half of those references are our estimates from the dose that saturates a face, whereas the calculation is for its best site. The 12 chances that H₂ or CH₄ reacts at a collision with a metal were 1.6 decades off, too high in 12, which passes (rev-vdW-DF2 was 1.0 decades off, too high in 10, and passes). The 43 full layers' densities were 27% off, which misses. On metals the outcome was right for 42 of 43 molecules that react on heating, and 18 of 27 that leave whole, which misses. Another 5 of its slowest cases hadn't ended. No rate was checked for a precursor of Mo, Ru or Hf, on a native oxide, or for any precursor on a layer.", "Of 30 random early layers that were searched again, twice as hard and from another seed, 28 (nine on conductors) were compared in r²SCAN+rVV10, as the other two had since been given another form. The full layer's count changed in 10 (36%), by one molecule in seven and by two in three, so its density is rough. At the same coverage the mean energy of adding moved by 0.05 eV on average (4% of its mean size), either way. The first molecule's moved by over 0.1 eV in five, and by 0.69 eV (32%) at most.", "Every molecule takes one form, that of the first on the clean face, and counts only if it lies about as close to the face as that. Later reactions, such as further bonds to the face or cross-links, are left out, as are the barriers to adding each molecule. The cell holds a whole number of molecules, so the density comes in steps of 0.67 per nm². A real layer has disorder and gaps that so small a cell can't show.", "Energies are electronic ones, extrapolated to no smearing, with no zero-point, thermal or entropy terms and no spin–orbit coupling. They hold for this slab and coverage, and the slab's size wasn't varied for this case.", "These are calculated steps on ideal slabs, and no forecast of whether or where a film grows, even where the methods agree. A rule that we built on such steps called 22 of 50 published cases of selective deposition rightly (44%), where always saying “no selectivity” gets 25."], "doubts": ["Some of these results are doubtful; see the notes after them."], "coverages": {"about": "An energy of adding is the equation's, for each molecule that was added since the row before, and is negative where that is favourable. Heights are those of each molecule's top atom above the clean face's four highest heavy atoms. The hidden share and the widest opening (a circle's diameter) are of the molecules' van der Waals spheres, seen from straight above. The spacing is the mean distance to the nearest molecule's foot. Charges are Bader's, for each molecule's largest fragment. All but the energies are r²SCAN+rVV10's.", "in_order": [{"molecules": 0, "per_nm2": 0.0, "dipole_e_Å": 0.07, "work_function_eV": 4.96}, {"molecules": 1, "per_nm2": 0.7, "energy_of_adding_eV": {"r²SCAN+rVV10": -4.24, "rev-vdW-DF2": -3.8, "optB88-vdW": -3.81, "RPBE": -2.34}, "bonds_to_the_face": {"C–W": {"for_each_molecule": 4.0, "mean_Å": 2.36}, "O–W": {"for_each_molecule": 2.0, "mean_Å": 2.13}}, "heights_Å": [5.1], "spacing_Å": 12.9, "hidden_share": 0.22, "widest_opening_Å": 9.3, "charge_e": -1.24, "dipole_e_Å": 0.39, "work_function_eV": 4.57}, {"molecules": 2, "per_nm2": 1.3, "bonds_to_the_face": {"C–W": {"for_each_molecule": 3.0, "mean_Å": 2.27}, "O–W": {"for_each_molecule": 2.0, "mean_Å": 2.12}}, "heights_Å": [4.8, 4.9], "spacing_Å": 5.6, "hidden_share": 0.43, "widest_opening_Å": 5.8, "charge_e": -1.27, "dipole_e_Å": 0.61, "work_function_eV": 4.3}, {"molecules": 3, "per_nm2": 2.0, "bonds_to_the_face": {"C–W": {"for_each_molecule": 3.7, "mean_Å": 2.33}, "O–W": {"for_each_molecule": 2.0, "mean_Å": 2.13}}, "heights_Å": [5.0, 5.0, 5.4], "spacing_Å": 5.9, "hidden_share": 0.61, "widest_opening_Å": 5.1, "charge_e": -1.26, "dipole_e_Å": 0.84, "work_function_eV": 4.02}, {"molecules": 4, "per_nm2": 2.7, "bonds_to_the_face": {"C–W": {"for_each_molecule": 3.2, "mean_Å": 2.3}, "O–W": {"for_each_molecule": 2.2, "mean_Å": 2.17}}, "heights_Å": [4.9, 5.2, 5.2, 5.3], "spacing_Å": 5.1, "hidden_share": 0.81, "widest_opening_Å": 1.8, "charge_e": -1.25, "dipole_e_Å": 0.96, "work_function_eV": 3.88}, {"molecules": 5, "per_nm2": 3.4, "bonds_to_the_face": {"C–W": {"for_each_molecule": 3.0, "mean_Å": 2.29}, "O–W": {"for_each_molecule": 2.6, "mean_Å": 2.2}}, "heights_Å": [5.0, 5.0, 5.6, 5.7, 5.8], "spacing_Å": 4.3, "hidden_share": 0.92, "widest_opening_Å": 1.6, "charge_e": -1.2, "dipole_e_Å": 0.99, "work_function_eV": 3.84}, {"molecules": 6, "per_nm2": 4.0, "is": "the full layer", "bonds_to_the_face": {"C–W": {"for_each_molecule": 3.0, "mean_Å": 2.29}, "O–W": {"for_each_molecule": 2.3, "mean_Å": 2.17}}, "heights_Å": [5.7, 5.7, 5.8, 5.9, 6.0, 6.2], "spacing_Å": 3.7, "hidden_share": 0.94, "widest_opening_Å": 1.8, "charge_e": -1.16, "dipole_e_Å": 0.92, "work_function_eV": 3.93}, {"molecules": 7, "per_nm2": 4.7, "is": "one more than the full layer", "bonds_to_the_face": {"C–W": {"for_each_molecule": 2.9, "mean_Å": 2.3}, "O–W": {"for_each_molecule": 1.9, "mean_Å": 2.11}}, "heights_Å": [5.2, 5.3, 5.7, 5.7, 6.0, 6.2, 6.3], "spacing_Å": 3.2, "hidden_share": 0.99, "widest_opening_Å": 0.5, "charge_e": -1.06, "dipole_e_Å": 0.89, "work_function_eV": 3.96}]}, "full_layer": {"criterion": "By our own criterion the layer is full once further molecules would each gain over 1.9 eV less than the first, on average. That is, roughly and within bounds of our own, how much more weakly a molecule could bind and still be taken up and stay at 200 °C.", "molecules": 6, "per_nm2": 4.0, "count_by_each_method_among_the_listed_coverages": {"r²SCAN+rVV10": 6, "rev-vdW-DF2": 6, "optB88-vdW": 6, "RPBE": 6}}, "values": [{"quantity": "the energy of adding the first molecule", "eV": {"r²SCAN+rVV10": -4.24, "rev-vdW-DF2": -3.8, "optB88-vdW": -3.81, "RPBE": -2.34}, "agreement": "The slab's 3 methods with dispersion agree on the sign, and span 0.44 eV, or 10% of r²SCAN+rVV10's value. RPBE, without dispersion, has the same sign as r²SCAN+rVV10."}, {"quantity": "the mean energy of adding a molecule, up to the full layer", "eV": {"r²SCAN+rVV10": -3.74, "rev-vdW-DF2": -3.4, "optB88-vdW": -3.49, "RPBE": -1.77}, "agreement": "The slab's 3 methods with dispersion agree on the sign, and span 0.34 eV, or 9% of r²SCAN+rVV10's value. RPBE, without dispersion, has the same sign as r²SCAN+rVV10."}], "notes": ["On a 3×3 mesh of k-points, r²SCAN+rVV10 moves the first molecule's energy by -0.07 eV (2%).", "On a 3×3 mesh of k-points, r²SCAN+rVV10 moves the full layer's mean energy by +0.00 eV (0%)."], "structure": {"about": "The full layer as r²SCAN+rVV10 relaxed it, in Å, without the hydrogens on carbon. The vacuum lies along +z.", "cell_in_the_plane": [[12.94, 0.0], [-5.99, 11.47]], "molecules": ["C 7.53 -0.47 17.95; C 7.55 -0.29 16.44; C 8.69 -1.10 15.79; C 8.79 -0.87 14.32; O 9.43 0.40 14.08; O -1.16 4.11 13.92", "C -3.88 8.17 17.69; C -3.60 8.77 16.32; C -2.43 8.07 15.63; C -2.18 8.52 14.21; O -2.05 9.94 14.22; O 4.22 0.88 13.86", "C 4.93 7.23 18.02; C 5.25 7.61 16.58; C 5.20 6.40 15.65; C 5.63 6.78 14.26; O 6.94 7.35 14.30; O 3.15 5.05 13.89", "C -3.95 3.16 17.72; C -3.70 3.50 16.26; C -4.84 4.32 15.67; C -4.62 4.70 14.23; O -3.59 5.69 14.14; O -0.84 -1.27 13.97", "C -0.27 1.54 17.99; C -0.23 1.89 16.51; C 0.69 0.94 15.74; C 0.81 1.28 14.28; O 1.46 2.54 14.14; O 3.02 7.83 13.93", "C 1.13 6.06 18.01; C 1.24 6.86 16.72; C 0.46 6.18 15.59; C 0.62 6.86 14.25; O 0.64 8.30 14.36; O 6.78 1.95 13.91"], "atoms_of_the_face_that_they_are_bonded_to": "W 2.32 3.76 12.58; W 2.13 6.45 12.72; W -0.60 8.08 12.73; W -0.86 10.89 12.72; W 5.12 2.24 12.67; W 4.81 4.92 12.68; W 4.56 7.72 12.68; W 1.92 9.26 12.86; W 7.61 0.47 12.74; W 7.60 3.35 12.66; W 7.22 6.01 12.72; W 4.49 10.36 12.71; W 10.19 1.62 12.56; W 10.09 4.31 12.71; W -3.10 7.11 12.61; W 7.11 8.80 12.74; W 0.07 0.07 12.70; W -0.26 2.72 12.70; W -0.37 5.50 12.62; W -3.38 9.71 12.66; W 2.54 1.06 12.68"}, "notes_on_the_results": {"doubts": ["A lone molecule's first product reacted further as DFT relaxed it, and the layer is of what it became. In a crowded layer that might not happen."]}, "run_times": ["search for a layer's packing with the learned potential PET-MAD and D3(BJ), 9 runs (97 to 201 atoms): 253 to 934 s each on 32 vCPUs (AMD EPYC).", "r²SCAN+rVV10 relaxation, with the learned potential PET-MAD choosing the steps, 4 runs (84 to 149 atoms): 123 to 683 s each on 16 vCPUs (AMD EPYC, Intel Xeon).", "r²SCAN+rVV10 single point, with a search for lower electronic states, 12 runs (84 to 201 atoms): 687 to 3,068 s each on 16 vCPUs (AMD EPYC, Intel Xeon).", "anneals by molecular dynamics, and relaxations with a learned potential, and not DFT, 9 runs (97 to 201 atoms): 105 to 152 s each on one shared H100.", "r²SCAN+rVV10 start of a relaxation, with the learned potential PET-MAD choosing the steps, 45 runs (97 to 201 atoms): 150 to 2,057 s each on 16 vCPUs (AMD EPYC, Intel Xeon).", "r²SCAN+rVV10 relaxation of a molecule in the DFT code, with the learned potential PET-MAD choosing the steps, 2 runs (2 to 14 atoms): 11 to 38 s each on 8 vCPUs (AMD EPYC, Intel Xeon).", "r²SCAN+rVV10 single point of a molecule in the DFT code, with a search for lower electronic states, 2 runs (2 to 14 atoms): 20 to 39 s each on 8 vCPUs (AMD EPYC, Intel Xeon).", "search for a layer's weakest molecule with the learned potential PET-MAD and D3(BJ) (162 atoms): 66 s on 16 vCPUs (AMD EPYC).", "rev-vdW-DF2 single point, with a search for lower electronic states, 9 runs (84 to 175 atoms): 430 to 1,346 s each on 16 vCPUs (AMD EPYC, Intel Xeon).", "optB88-vdW single point, with a search for lower electronic states, 9 runs (84 to 175 atoms): 405 to 1,509 s each on 16 vCPUs (AMD EPYC, Intel Xeon).", "RPBE single point, with a search for lower electronic states, 9 runs (84 to 175 atoms): 374 to 1,445 s each on 16 vCPUs (AMD EPYC, Intel Xeon).", "rev-vdW-DF2 single point of a molecule in the DFT code, with a search for lower electronic states, 2 runs (2 to 14 atoms): 18 to 67 s each on 8 vCPUs (AMD EPYC, Intel Xeon).", "optB88-vdW single point of a molecule in the DFT code, with a search for lower electronic states, 2 runs (2 to 14 atoms): 16 to 69 s each on 8 vCPUs (AMD EPYC, Intel Xeon).", "RPBE single point of a molecule in the DFT code, with a search for lower electronic states, 2 runs (2 to 14 atoms): 9 to 42 s each on 8 vCPUs (AMD EPYC, Intel Xeon).", "r²SCAN+rVV10 single point, with a search for lower electronic states, 3 runs (84 to 162 atoms): 751 to 2,907 s each on 32 vCPUs (AMD EPYC, Intel Xeon)."]}